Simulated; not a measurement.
{"formula": "Cs3Er2YS6", "space_group": "C2/m", "property": "refractive index and optical absorption", "method": {"name": "r²SCAN+rVV10 by independent particles, moved to HSE06's gap, without excitons, local fields, phonons or spin–orbit coupling", "program": "our DFT code", "known_error": "We have no test with 4f electrons held in the core, and in our tests on 54 other crystals with direct gaps over 1.2 eV, it missed the refractive index measured below the gap by 3% on average."}, "notes": ["The 4f electrons of Er are held in the core, so every transition from or to them is missing, and the real crystal can absorb light below these onsets.", "The onsets share the error of HSE06's gap. In our tests on six semiconductors with 4f electrons in the core, HSE06's gap was narrower than the measured one, mostly an edge of absorption, by 0.35 eV on average and by up to 0.6.", "Coordinates of k are in the reciprocal axes of the conventional cell.", "The remaining notes are on the crystal's structure and ground state.", "Er is calculated as trivalent, with its 4f electrons held in the core, so their moment and levels are left out. Its PAW file is pslibrary's, regenerated with an added f projector that was set by agreement with VASP.", "The gap in r²SCAN+rVV10 is usually too narrow, but the 4f levels that are left out, above all Pr's and Tb's, can really lie inside a wide gap, and make the real one narrower still."], "structure": {"cell": {"a": 6.981, "b": 12.09, "c": 8.343, "beta": 106.2}, "sites": [["Cs", "2a", 0, 0, 0], ["Cs", "4g", 0, 0.3338, 0], ["Er", "4h", 0, 0.1667, 0.5], ["Y", "2d", 0, 0.5, 0.5], ["S", "4i", 0.2245, 0, 0.6818], ["S", "8j", 0.2288, 0.3319, 0.682]], "relaxed_in": "r²SCAN+rVV10", "starting_structure": "a calculated one from the Alexandria database"}, "values": {"refractive_index_at_long_wavelengths": 2.17, "electronic_permittivity": 4.72, "refractive_index_at_589_nm": 2.27, "refractive_index_at_589_nm_by_polarisation": {"perpendicular to the ab plane": 2.23, "along b": 2.29, "along a": 2.29}, "birefringence_at_long_wavelengths": 0.049, "birefringence_at_589_nm": 0.061, "abbe_number": 16, "onset_of_direct_absorption_at_1_per_μm_eV": 3.65, "onset_above_band_gap_eV": 0.63, "onset_of_direct_absorption_at_10_per_μm_eV": 3.81, "direct_absorption_at_589_nm_per_μm": 0, "efficiency_of_an_ideal_solar_cell_0.5_μm_thick_by_direct_absorption_percent": 0.6}, "ground_state": {"method": "r²SCAN+rVV10", "program": "our DFT code", "energy_above_hull_meV_per_atom": 3, "magnetic_order_without_4f_moments": "none"}, "notes_on_the_results": {"notes": ["Every transition is moved up by 0.63 eV, which makes the least direct gap 3.38 eV, as in HSE06. The band gap in HSE06 is 3.02 eV, and without phonons nothing is absorbed between the two.", "The transition across r²SCAN+rVV10's least direct gap, at a point near k = (0.5, 0.39, −0.5), is forbidden or nearly so: its Kane energy 2|p|²/m is under 0.01 eV. The first transition at that point whose mean Kane energy is 1 eV or more lies 0.30 eV higher.", "The polarisations' onsets lie close together: their spread, from where one reaches 1 per μm to where all do, is 0.04 eV.", "Up to 10 eV, the mean ε₂, smoothed by 0.1 eV, has peaks of 5.0 at 4.7 eV and 8.1 at 7.8 eV.", "Sunlight (AM1.5G) offers 1.8 mA/cm² above the band gap of 3.02 eV, of which a film 500 nm thick on a mirror, with no reflection at its front, absorbs 0.2 by direct transitions. With only the radiative loss of a perfect absorber with that gap, a film's efficiency would be 0.6%. With so indirect a gap a real film also absorbs with a phonon's help, as silicon does, and could be far more efficient."]}, "run_times": {"this_property": ["Our DFT code, HSE06 single point with band energies (12 atoms, 30 k-points, bands at 5 k-points): 3.5 min on 16 vCPUs (Intel Xeon).", "Our DFT code, r²SCAN+rVV10 single point with independent-particle optics (12 atoms, 48 k-points, 124 bands, k·p interpolation between the k-points): 2.2 min on 4 vCPUs (Intel Xeon).", "Our DFT code, r²SCAN+rVV10 single point with independent-particle optics (12 atoms, 48 k-points, 1 k-point for the optics, 41 empty bands): 41 s on 4 vCPUs (Intel Xeon).", "Together these used 68 vCPU-minutes."]}}